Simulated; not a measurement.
{"formula": "Mg3Rh3Si8", "space_group": "F-43m", "property": "band gap", "method": {"name": "HSE06, without phonons or spin–orbit coupling", "program": "dft", "known_error": "In our tests HSE06 closed several narrow gaps, of up to 0.3 eV, and an optical one of 0.75 eV. A zero can also be false where the real crystal has a lower symmetry."}, "structure": {"cell": {"a": 12.17}, "sites": [["Mg", "4a", 0, 0, 0], ["Mg", "4c", 0.25, 0.25, 0.25], ["Mg", "16e", 0.6497, 0.6497, 0.6497], ["Rh", "24f", 0.2551, 0, 0], ["Si", "16e", 0.4269, 0.4269, 0.4269], ["Si", "48h", 0.1799, 0.1799, 0.0304]], "relaxed_in": "r²SCAN", "starting_structure": "a guess, made by putting other elements into another crystal's structure, and relaxing or resizing it with learned potentials"}, "values": {"band_gap_eV": 0.0}, "ground_state": {"method": "r²SCAN", "program": "dft", "energy_above_hull_meV_per_atom": 39, "band_gap_eV": 0.0, "magnetic_order": "none"}, "notes_on_the_results": {"notes": ["The remaining notes are on the crystal's structure and ground state.", "The ground state's Fermi level lies about 0.4 eV below a gap of about 0.3 eV, with 2 holes between them for every 28 atoms."]}, "run_times": {"this_property": ["HSE06 single point with band energies (28 atoms, 4×4×4 k-mesh, bands at 2 k-points): 55 s on 16 vCPUs (AMD EPYC)."]}}